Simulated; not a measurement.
{"formula": "Na3B5O9·H2O", "space_group": "Pca2_1", "property": "orbital make-up of the electronic states", "method": {"name": "r²SCAN, with Löwdin's projections of the states", "program": "our DFT code", "known_error": "In our tests on 61 crystals, our DFT code and VASP agreed within 0.05 eV on a centre and 1 point on a share nine times in ten, but another choice of orbitals often changes a share by 10 to 60% of itself, and typically moves a centre by 0.1 eV, or by 0.3 for an early metal's d and 0.7 for a metal's p."}, "notes": ["Our DFT code projects the states on free atoms' orbitals, made orthogonal by Löwdin's method, and our own script averages over energy, so counts and shares are approximate.", "A shell's centre is the mean energy of the middle 80% of its filled states, over all its element's atoms, and its marks are the means around their 10% and 90% points. Its count includes its share of the bonds, so a formally empty shell has one too.", "What a shell has below the lowest energy that is counted, as in the 2s bands of N, O and F, is left out, so its count can be short.", "Energies are from the valence-band top, and states are counted down to −12 eV. A shell may have gaps between its marks, so its centre is a mean and needn't be a level. Weight in a distant band can pull a mark far out, and the centre too.", "The shares of the highest filled and the lowest empty state are means over any states that are degenerate with them. Those within 0.3 eV can differ, since a flatter band nearby can outweigh that state.", "The remaining notes are on the crystal's structure and ground state.", "The gap in r²SCAN is typically 20 to 30% too narrow, by our tests."], "caution": "Some of these results are doubtful; see the notes after them.", "structure": {"cell": {"a": 11.214, "b": 6.035, "c": 11.093}, "sites": [["Na", "4a", 0.0719, 0.0251, 0], ["Na", "4a", 0.1381, 0.4151, 0.4932], ["Na", "4a", 0.2435, 0.1502, 0.2502], ["H", "4a", 0.1824, 0.9053, 0.4262], ["H", "4a", 0.1814, 0.9157, 0.5682], ["B", "4a", 0.0405, 0.8288, 0.24], ["B", "4a", 0.0403, 0.7756, 0.7511], ["B", "4a", 0.0875, 0.4338, 0.8705], ["B", "4a", 0.1044, 0.5381, 0.0916], ["B", "4a", 0.2475, 0.6363, 0.2558], ["O", "4a", 0.0062, 0.6162, 0.8312], ["O", "4a", 0.0326, 0.7137, 0.1207], ["O", "4a", 0.0425, 0.0721, 0.2131], ["O", "4a", 0.0623, 0.2207, 0.8129], ["O", "4a", 0.0659, 0.3995, 0.0017], ["O", "4a", 0.1526, 0.7768, 0.2996], ["O", "4a", 0.1548, 0.7844, 0.7081], ["O", "4a", 0.203, 0.0026, 0.4964], ["O", "4a", 0.2094, 0.4976, 0.1502], ["O", "4a", 0.2112, 0.4957, 0.8522]], "relaxed_in": "r²SCAN", "starting_structure": "a calculated one from the Materials Project"}, "values": {"filled_shells": {"H 1s": {"electrons_per_atom": 0.4, "centre_eV": -7.18, "lower_mark_eV": -7.9, "upper_mark_eV": -4.3}, "B 2p": {"electrons_per_atom": 1.1, "centre_eV": -5.48, "lower_mark_eV": -7.6, "upper_mark_eV": -2.5}, "O 2p": {"electrons_per_atom": 5.0, "centre_eV": -3.31, "lower_mark_eV": -7.5, "upper_mark_eV": -0.8}}, "shares_within_0.3_eV_of_the_valence_band_top_percent": {"O 2p": 97, "B 2p": 1, "the rest": 2}, "shares_within_0.3_eV_of_the_conduction_band_bottom_percent": {"H 1s": 5, "O 2p": 4, "B 2p": 3, "the rest": 87}, "shares_of_the_highest_filled_state_percent": {"O 2p": 97, "B 2p": 1, "the rest": 2}, "shares_of_the_lowest_empty_state_percent": {"H 1s": 5, "B 2p": 3, "O 2p": 2, "the rest": 90}}, "ground_state": {"method": "r²SCAN", "program": "our DFT code", "energy_above_hull_meV_per_atom": 0, "magnetic_order": "none"}, "notes_on_the_results": {"notes": ["The rest of the states lies in shells that aren't named, such as most elements' outer s, or in no orbital, as between the atoms. At the conduction-band bottom it is so large that the named shells are a poor description. Most metals' empty p shells aren't projected on, so their neighbours' counts and shares take in part of that weight."]}, "run_times": {"this_property": ["Our DFT code, r²SCAN single point with density of states (80 atoms, 36 k-points, 225-point k-mesh for the density of states): 4.3 min on 16 vCPUs (AMD EPYC)."]}}